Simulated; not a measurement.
{"material": "amorphous B₂Ge₂O₇ on 4H-SiC", "family": "amorphous insulators on GaN and silicon carbide", "design": {"channel": "4H-SiC", "host": "Ge", "guest": "B", "share": 0.5, "nitrogen": 0}, "what": "one cell of amorphous B₂Ge₂O₇", "formula": "B22Ge22O77", "method": "Quenched from the melt with the learned potential PET-MAD, which also gave the vibrations, and relaxed with its cell in r²SCAN (our DFT code). The gap with vibrations is from one snapshot, so its difference from the gap at rest is noisy. A gap is at Γ. It passes over one filled level for every 20 anions, and up to as many empty ones that are spread over fewer than ten atoms. The optical permittivity is from r²SCAN in VASP.", "check_against_measurements": {"summary": "Barriers for holes were compared with 18 photoemission values from three groups, mostly of simple oxides on GaN. A change of insulator within one group's values was 0.63 eV off, against 1.03 eV for predicting no change, but among the metal oxides alone it was hardly better than predicting no change. Barriers for electrons failed the same check (1.6 eV off, no better than no change), and oxynitrides, the interface's own dipole and the other properties are unchecked.", "properties": {"barrier for holes": {"bar": "missed, with an error in a change of 0.63 eV, where 0.5 was allowed and predicting no change gives 1.03", "least_change_taken_as_resolved": "0.65 eV"}}, "failed": {"barrier for electrons": "an error in a change of 1.63 eV, against a bar of 0.50 and 1.60 for predicting no change"}}, "known_limit": "Against 12 measured cases on GaN and SiC, ten of this method's conduction edges were within about 0.8 eV, as often high as low. MgO's was about 3 eV too low, and that of an oxide of Al and Ti 1.5 eV too high. So a change in the barrier for electrons between insulators was no better than predicting none.", "caveats": ["By our own rule, a cell is partly crystallised if its cations' strongest Bragg peak is over half a perfect crystal's. Glassy ones have 0.15 to 0.4 of it, and some lie between.", "The hybrid's gaps of these glasses can miss those of real films by about 2 eV either way. Silica's is 9.9 eV against a measured 8.9 (Afanas'ev and Stesmans, 2000), and MgO's barriers on GaN are 2.3 eV for holes and 0.1 for electrons, against a measured 1.2 and 2.8 (Supardan and colleagues, 2019)."], "quench_ps": 13.8, "partly_crystallised": false, "density_g_cm3": 2.668, "optical_permittivity_zz": 2.21, "gap_ev": {"r2scan": 4.551, "hse06": 5.793, "dielectric_dependent_pbe0": 8.787, "dielectric_dependent_pbe0_with_vibrations": 8.21}, "cations": {"B": {"anions_around": 3.0, "median_bond_angstrom": 1.371}, "Ge": {"anions_around": 4.091, "median_bond_angstrom": 1.754}}, "largest_force_left_ev_angstrom": 0.025, "structure_from_learned_potential": {"lattice_angstrom": [[12.379, 0.0, 0.0], [0.0, 12.379, 0.0], [0.0, 0.0, 12.379]], "sites_fractional": [["O", 0.7261, 0.0377, 0.1702], ["B", 0.8896, 0.0781, 0.4612], ["O", 0.486, 0.936, 0.4613], ["O", 0.9251, 0.5225, 0.2547], ["B", 0.5217, 0.2539, 0.1578], ["O", 0.646, 0.6379, 0.2504], ["B", 0.7085, 0.2658, 0.0934], ["O", 0.2632, 0.9039, 0.9099], ["O", 0.8551, 0.0931, 0.3567], ["B", 0.4679, 0.8328, 0.7285], ["O", 0.1273, 0.1276, 0.6227], ["O", 0.5767, 0.8163, 0.7137], ["O", 0.4637, 0.9959, 0.093], ["O", 0.4136, 0.6953, 0.3103], ["O", 0.1398, 0.8307, 0.1495], ["O", 0.2561, 0.9301, 0.5237], ["O", 0.2285, 0.5743, 0.4137], ["O", 0.791, 0.2363, 0.0185], ["Ge", 0.833, 0.1726, 0.8677], ["Ge", 0.245, 0.7152, 0.4311], ["O", 0.2119, 0.7882, 0.3154], ["O", 0.9257, 0.842, 0.069], ["O", 0.8263, 0.0165, 0.5283], ["O", 0.3455, 0.0828, 0.2127], ["O", 0.6761, 0.9762, 0.6819], ["B", 0.0523, 0.0698, 0.5667], ["Ge", 0.3154, 0.2218, 0.2157], ["O", 0.6519, 0.3897, 0.7268], ["B", 0.7353, 0.5568, 0.9921], ["B", 0.7191, 0.6099, 0.1802], ["O", 0.3721, 0.7309, 0.4937], ["Ge", 0.4991, 0.1838, 0.5552], ["O", 0.5235, 0.2085, 0.6916], ["B", 0.4436, 0.687, 0.4194], ["Ge", 0.886, 0.3087, 0.1069], ["O", 0.2193, 0.5038, 0.8148], ["O", 0.8577, 0.3056, 0.8219], ["Ge", 0.4768, 0.3279, 0.3529], ["O", 0.4169, 0.2691, 0.1231], ["Ge", 0.1488, 0.8682, 0.5927], ["O", 0.1207, 0.3686, 0.0936], ["O", 0.4621, 0.572, 0.1403], ["O", 0.7377, 0.8361, 0.8055], ["Ge", 0.3502, 0.6217, 0.0752], ["O", 0.6025, 0.2482, 0.0808], ["Ge", 0.7638, 0.9996, 0.304], ["O", 0.503, 0.3085, 0.4894], ["B", 0.5221, 0.9988, 0.9981], ["O", 0.9367, 0.116, 0.9484], ["B", 0.6853, 0.9649, 0.0973], ["Ge", 0.1153, 0.5127, 0.4684], ["O", 0.517, 0.4483, 0.3001], ["O", 0.044, 0.9702, 0.8871], ["O", 0.0904, 0.7552, 0.9335], ["O", 0.1487, 0.8282, 0.7274], ["Ge", 0.6831, 0.7115, 0.849], ["B", 0.9234, 0.3818, 0.7781], ["O", 0.0936, 0.1564, 0.8505], ["O", 0.4149, 0.7695, 0.801], ["O", 0.7202, 0.4712, 0.9256], ["O", 0.3773, 0.1123, 0.5552], ["O", 0.6905, 0.1741, 0.8446], ["O", 0.6314, 0.9965, 0.0065], ["B", 0.0258, 0.0787, 0.8915], ["Ge", 0.3331, 0.0247, 0.8975], ["O", 0.0302, 0.3632, 0.7666], ["O", 0.646, 0.9584, 0.3668], ["O", 0.0433, 0.9591, 0.5718], ["Ge", 0.0465, 0.7689, 0.0658], ["O", 0.7192, 0.5366, 0.1003], ["O", 0.5468, 0.2381, 0.2646], ["B", 0.453, 0.7322, 0.8981], ["Ge", 0.1376, 0.8683, 0.8603], ["B", 0.3695, 0.0522, 0.1097], ["O", 0.7353, 0.1983, 0.6248], ["O", 0.3392, 0.2913, 0.336], ["O", 0.2837, 0.5243, 0.9952], ["O", 0.8747, 0.4764, 0.7469], ["O", 0.2489, 0.6736, 0.1598], ["O", 0.59, 0.1007, 0.4817], ["O", 0.0945, 0.4982, 0.9574], ["B", 0.926, 0.6116, 0.1909], ["Ge", 0.1849, 0.1694, 0.7434], ["O", 0.3793, 0.7203, 0.9783], ["B", 0.2014, 0.5104, 0.9249], ["Ge", 0.5108, 0.589, 0.2807], ["O", 0.7632, 0.6587, 0.9574], ["O", 0.1766, 0.2202, 0.1981], ["O", 0.5601, 0.7141, 0.9192], ["Ge", 0.8258, 0.8192, 0.1632], ["O", 0.4739, 0.0025, 0.8986], ["O", 0.058, 0.424, 0.3648], ["O", 0.8427, 0.8803, 0.2872], ["O", 0.528, 0.6209, 0.432], ["O", 0.6915, 0.6126, 0.7479], ["O", 0.9922, 0.2427, 0.1695], ["O", 0.9833, 0.1235, 0.498], ["O", 0.4115, 0.9138, 0.6811], ["B", 0.053, 0.4296, 0.031], ["B", 0.0968, 0.2795, 0.1549], ["B", 0.2069, 0.7625, 0.209], ["Ge", 0.7811, 0.0666, 0.652], ["O", 0.9415, 0.4188, 0.0368], ["O", 0.1404, 0.4735, 0.5986], ["O", 0.9944, 0.585, 0.4271], ["O", 0.7027, 0.8547, 0.1072], ["O", 0.1409, 0.7457, 0.5244], ["O", 0.7614, 0.3195, 0.1772], ["O", 0.8732, 0.0823, 0.7567], ["B", 0.5729, 0.0007, 0.4382], ["B", 0.6659, 0.8805, 0.7329], ["O", 0.0112, 0.6456, 0.1339], ["O", 0.2331, 0.2996, 0.7237], ["B", 0.9871, 0.5081, 0.3467], ["Ge", 0.3859, 0.9707, 0.5551], ["Ge", 0.6529, 0.2493, 0.7296], ["Ge", 0.7374, 0.4844, 0.7842], ["O", 0.8251, 0.6714, 0.1866], ["Ge", 0.1534, 0.4164, 0.7257], ["O", 0.2978, 0.0929, 0.7807], ["O", 0.3065, 0.0859, 0.0241]]}, "structure_after_r2scan": {"lattice_angstrom": [[12.443, -0.355, -0.111], [-0.355, 12.952, 0.194], [-0.111, 0.194, 11.861]], "sites_fractional": [["O", 0.7202, 0.0159, 0.1566], ["B", 0.8817, 0.0753, 0.4579], ["O", 0.4751, 0.9403, 0.4624], ["O", 0.9205, 0.526, 0.2455], ["B", 0.5384, 0.2951, 0.1516], ["O", 0.6572, 0.6494, 0.2582], ["B", 0.7271, 0.2869, 0.0957], ["O", 0.2361, 0.9292, 0.918], ["O", 0.8511, 0.0833, 0.3461], ["B", 0.4416, 0.8454, 0.7352], ["O", 0.1266, 0.08, 0.6279], ["O", 0.5417, 0.8259, 0.6985], ["O", 0.4778, 0.0154, 0.1039], ["O", 0.416, 0.6994, 0.3061], ["O", 0.1888, 0.7811, 0.1152], ["O", 0.2464, 0.9312, 0.4979], ["O", 0.2312, 0.5676, 0.4571], ["O", 0.8058, 0.246, 0.0252], ["Ge", 0.8279, 0.1703, 0.8775], ["Ge", 0.2392, 0.7041, 0.4409], ["O", 0.1959, 0.741, 0.3061], ["O", 0.9729, 0.8504, 0.1247], ["O", 0.8125, 0.0212, 0.5293], ["O", 0.3792, 0.1146, 0.2244], ["O", 0.6609, 0.9719, 0.6846], ["B", 0.0459, 0.0506, 0.5533], ["Ge", 0.3347, 0.2413, 0.209], ["O", 0.6474, 0.3719, 0.7349], ["B", 0.7309, 0.5568, 0.9922], ["B", 0.7244, 0.6199, 0.1844], ["O", 0.3669, 0.7456, 0.4912], ["Ge", 0.4958, 0.1769, 0.5518], ["O", 0.5187, 0.191, 0.6968], ["B", 0.4458, 0.7149, 0.4195], ["Ge", 0.9086, 0.3181, 0.1101], ["O", 0.2388, 0.4657, 0.8108], ["O", 0.8501, 0.2932, 0.811], ["Ge", 0.4844, 0.3593, 0.364], ["O", 0.4337, 0.2915, 0.111], ["Ge", 0.1386, 0.8709, 0.5719], ["O", 0.1441, 0.3637, 0.0785], ["O", 0.4752, 0.5554, 0.1651], ["O", 0.7161, 0.8111, 0.7723], ["Ge", 0.3692, 0.6021, 0.0862], ["O", 0.6204, 0.2755, 0.0784], ["Ge", 0.7537, 0.9902, 0.3], ["O", 0.5077, 0.3019, 0.4959], ["B", 0.5171, 0.9928, 0.0006], ["O", 0.9325, 0.116, 0.9582], ["B", 0.6919, 0.9415, 0.0798], ["Ge", 0.1047, 0.5089, 0.4767], ["O", 0.5144, 0.4881, 0.3802], ["O", 0.0189, 0.9757, 0.8803], ["O", 0.0618, 0.775, 0.919], ["O", 0.1366, 0.8531, 0.717], ["Ge", 0.6697, 0.6892, 0.8259], ["B", 0.9182, 0.3766, 0.7901], ["O", 0.0841, 0.1533, 0.8472], ["O", 0.4011, 0.792, 0.8273], ["O", 0.7236, 0.4681, 0.9337], ["O", 0.3701, 0.1086, 0.5474], ["O", 0.6847, 0.1666, 0.8614], ["O", 0.6168, 0.9543, 0.9962], ["B", 0.0117, 0.0793, 0.8911], ["Ge", 0.3254, 0.0364, 0.9043], ["O", 0.0259, 0.3687, 0.8086], ["O", 0.6328, 0.962, 0.3645], ["O", 0.0324, 0.9473, 0.5292], ["Ge", 0.0595, 0.7655, 0.0641], ["O", 0.7187, 0.5459, 0.1074], ["O", 0.567, 0.3099, 0.2615], ["B", 0.4503, 0.7288, 0.9052], ["Ge", 0.1161, 0.8886, 0.8522], ["B", 0.3909, 0.0732, 0.1207], ["O", 0.7228, 0.1897, 0.6277], ["O", 0.351, 0.3177, 0.3269], ["O", 0.3241, 0.5181, 0.9787], ["O", 0.8717, 0.4661, 0.7545], ["O", 0.2598, 0.621, 0.1735], ["O", 0.581, 0.1028, 0.4716], ["O", 0.1288, 0.5098, 0.9618], ["B", 0.9255, 0.6143, 0.1813], ["Ge", 0.1738, 0.1597, 0.7357], ["O", 0.4009, 0.7161, 0.0071], ["B", 0.2316, 0.4989, 0.9198], ["Ge", 0.5222, 0.6076, 0.3032], ["O", 0.7498, 0.6541, 0.945], ["O", 0.1958, 0.2227, 0.1914], ["O", 0.543, 0.68, 0.8871], ["Ge", 0.8448, 0.8224, 0.1729], ["O", 0.4601, 0.0023, 0.9014], ["O", 0.0508, 0.4312, 0.361], ["O", 0.8224, 0.8734, 0.3019], ["O", 0.542, 0.6771, 0.4431], ["O", 0.6861, 0.5887, 0.733], ["O", 0.0112, 0.2501, 0.1723], ["O", 0.9786, 0.1167, 0.4989], ["O", 0.3784, 0.9174, 0.6856], ["B", 0.0792, 0.4335, 0.0253], ["B", 0.1171, 0.2801, 0.1478], ["B", 0.2206, 0.7128, 0.2006], ["Ge", 0.7655, 0.0642, 0.656], ["O", 0.9682, 0.4243, 0.0347], ["O", 0.0891, 0.4633, 0.6125], ["O", 0.998, 0.5859, 0.4212], ["O", 0.7419, 0.8488, 0.0778], ["O", 0.1376, 0.7443, 0.5275], ["O", 0.7865, 0.339, 0.179], ["O", 0.8573, 0.0813, 0.766], ["B", 0.5622, 0.0046, 0.4345], ["B", 0.6419, 0.8716, 0.718], ["O", 0.0082, 0.6429, 0.1159], ["O", 0.1944, 0.2865, 0.6864], ["B", 0.9851, 0.5127, 0.3395], ["Ge", 0.3715, 0.9731, 0.5492], ["Ge", 0.6475, 0.2374, 0.7381], ["Ge", 0.7335, 0.4711, 0.7842], ["O", 0.8335, 0.678, 0.1862], ["Ge", 0.1402, 0.3995, 0.7308], ["O", 0.2954, 0.1157, 0.7885], ["O", 0.319, 0.0967, 0.0353]]}, "run_times": ["r²SCAN and HSE06 on the channel's crystal in our DFT code (8 atoms): 8 s on 16 vCPUs (Intel Xeon).", "melt, quench and vibrations of the glass with PET-MAD, 6 runs (121 atoms): 1,031 to 1,606 s each on 4 vCPUs (Intel Xeon).", "r²SCAN relaxation of the glass in our DFT code, 6 runs (121 atoms): 335 to 755 s each on 16 vCPUs (AMD EPYC, Intel Xeon).", "levels of the glass in our DFT code, once with HSE06 and twice with dielectric-dependent PBE0, 6 runs (121 atoms): 396 to 539 s each on 16 vCPUs (AMD EPYC, Intel Xeon).", "melt and quench of the insulator on the channel with PET-MAD, 10 runs (290 atoms): 1,185 to 2,046 s each on 16 vCPUs (AMD EPYC).", "r²SCAN relaxation of the stack in our DFT code, 10 runs (386 atoms): 217 to 989 s each on 16 vCPUs (AMD EPYC, Intel Xeon)."]}